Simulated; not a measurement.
{"formula": "HgHfSe2", "space_group": "R3m", "property": "effective masses", "method": {"name": "r²SCAN+rVV10 without spin–orbit coupling or phonons, as the bare bands' conductivity masses, averaged over each edge's carriers at 300 K", "program": "The DFT code and BoltzTraP2 26.3.1", "known_error": "In our tests against HSE06 with spin–orbit coupling, r²SCAN's mean masses were 8% off for the electrons of 12 semiconductors and 13% off for the holes of nine, which were mostly too light."}, "notes": ["A carrier's mass is the harmonic mean over directions.", "The distance to the next band is the least at one k-point, among the states within 0.1 eV of the edge.", "Coordinates of k are in the reciprocal axes of the conventional cell.", "The remaining notes are on the crystal's structure and ground state.", "Without spin–orbit coupling, a narrow gap in r²SCAN+rVV10 of a compound of Sb, Te, Hg or Tl can be too wide as well as too narrow."], "caution": "The crystal's structure or ground state is in some doubt; see the notes after the results.", "structure": {"cell": {"a": 3.718, "c": 27.173}, "sites": [["Hg", "3a", 0, 0, 0], ["Hf", "3a", 0, 0, 0.1689], ["Se", "3a", 0, 0, 0.5602], ["Se", "3a", 0, 0, 0.7775]], "relaxed_in": "r²SCAN+rVV10", "starting_structure": "a calculated one from the Alexandria database"}, "values": {"electron_mass_mₑ": 0.38, "electron_masses_by_direction_mₑ": {"in the ab plane": 0.28, "along c": 1.1}, "electron_density_of_states_mass_mₑ": 1.3, "effective_density_of_conduction_states_at_300_K_per_cm3": 3.5e+19, "conduction_bottom_at": "zone-boundary point k = (0, 0.5, 1)", "distance_to_the_next_conduction_band_eV": 2.07, "hole_mass_mₑ": 1.0, "hole_masses_by_direction_mₑ": {"in the ab plane": 0.71, "along c": 8.4}, "hole_density_of_states_mass_mₑ": 3.8, "effective_density_of_valence_states_at_300_K_per_cm3": 1.9e+20, "valence_top_at": "near k = (0.34, 0.34, 0)", "distance_to_the_next_valence_band_eV": 1.92}, "ground_state": {"method": "r²SCAN+rVV10", "program": "dft", "energy_above_hull_meV_per_atom": 52, "magnetic_order": "none"}, "notes_on_the_results": {"notes": ["The remaining notes are on the crystal's structure and ground state.", "The crystal's relaxation began in space group Cm with 4 atoms in the primitive cell, and ended within 0.03 Å of the higher symmetry of space group R3m.", "The crystal's strongest bonds, judged by their lengths, formed layers before its relaxation, and now form a three-dimensional network."]}, "run_times": {"this_property": ["r²SCAN+rVV10 single point with band energies, 4 runs (4 atoms, 225 k-points): from 10 s (bands at 1 k-point) to 44 s (bands at 284 k-points) on 4 vCPUs (Intel Xeon), summing to 1.9 min.", "r²SCAN+rVV10 single point with band energies, 2 runs (4 atoms, 225 k-points, bands at 320 k-points): 15 to 17 s each on 16 vCPUs (Intel Xeon).", "BoltzTraP2, band interpolation and Boltzmann transport (4 atoms, 4 bands, 642 irreducible k-points): 15 s on 4 vCPUs (AMD EPYC).", "Together these used 17 vCPU-minutes."]}}